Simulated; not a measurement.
{"formula": "BaAg2MgV2O8", "space_group": "P-3", "property": "point defect", "of": {"defect": "Ba vacancy"}, "method": {"name": "r²SCAN supercell at one k-point, searched from several starting structures in PBEsol, corrected for its size, and set against HSE06's band edges", "program": "VASP 6.6.1, with our DFT code for the band edges and the permittivity, and pydefect 0.10.1 for the correction"}, "notes": ["Charges from +2 to −2 were calculated, in a supercell of 84 atoms whose images lie 9.5 Å apart. There, at one mean-value k-point, away from Γ, VASP relaxed 30 defect structures with PBEsol, and then, with r²SCAN, the best at each charge that the defect held. A relaxation stops, often at its first step in the second functional, once it is predicted to gain under 4 meV more in the first or 8 meV in the second, and that gain is counted. One that runs out of steps may have up to 50 meV left. The size correction (after Kumagai and Oba) uses a static permittivity of 10.4 to 16.7 by axis.", "At a charge of 0 or above, the vacancy's holes can bond the anions around it in many ways. So further starting structures brought those anions together, or moved one towards the empty site. The most promising new structures, if any, were also relaxed in r²SCAN, and count where it finds them clearly lower. A still lower one isn't ruled out.", "The remaining notes are on the crystal's structure and ground state.", "r²SCAN puts Cu's and Ag's filled d levels too high, so such a compound's gap is typically 0.8 to 1.5 eV too narrow, and can close."], "caution": "Some of these results are doubtful; see the notes after them.", "structure": {"cell": {"a": 5.509, "c": 7.215}, "sites": [["Ag", "2d", "1/3", "2/3", 0.3175], ["Ba", "1a", 0, 0, 0], ["Mg", "1b", 0, 0, 0.5], ["V", "2d", "1/3", "2/3", 0.7489], ["O", "2d", "1/3", "2/3", 0.9815], ["O", "6g", 0.0897, 0.3331, 0.6757]], "relaxed_in": "r²SCAN", "starting_structure": "a calculated one from the Materials Cloud three-dimensional crystals database, as copied in the data set Massive Atomic Diversity"}, "values": {"host_band_gap_eV": 4.42, "stable_charges": [0, -1, -2], "further_charges_may_be_stable": true, "transition_levels": [{"charges": "0/-1", "above_valence_band_eV": null, "below_conduction_band_eV": null}, {"charges": "-1/-2", "above_valence_band_eV": 1.14, "below_conduction_band_eV": 3.29}], "formation_energy_with_fermi_level_at_valence_band_top_eV": {"0": null, "-1": 3.2, "-2": 4.33}, "formation_energy_with_fermi_level_in_mid_gap_eV": -0.09, "growth_for_these_energies": {"chemical_potentials_from_elements_at_0_K_eV": {"Ba": -7.07}, "in_equilibrium_with": ["elemental Ag", "solid AgVO₃ from the Materials Project", "solid Ba₂V₂O₇ from the Materials Project", "solid Mg₂V₂O₇ from the Materials Project"]}, "opposite_growth": {"chemical_potentials_from_elements_at_0_K_eV": {"Ba": -7.05}, "in_equilibrium_with": ["elemental Ag", "solid BaMg₂V₂O₈ from the Materials Project", "solid Ba₂V₂O₇ from the Materials Project", "solid Mg₂V₂O₇ from the Materials Project"], "adds_to_formation_energy_eV": 0.02}, "unpaired_electrons": {"-1": 1, "-2": 0}}, "ground_state": {"method": "r²SCAN", "program": "our DFT code", "energy_above_hull_meV_per_atom": 0, "magnetic_order": "none"}, "notes_on_the_results": {"notes": ["Aligned by the mean electrostatic potential, HSE06's valence-band top lies 0.80 eV below r²SCAN's, and its conduction-band bottom 0.43 eV above r²SCAN's, whose gap is 3.20 eV with the supercell's settings. Unless it is said below, a deep level stays put while those edges move, so its depth changes by that edge's shift.", "The level (0/−1) isn't given: a further hole may well be held like the one before it, but this method can't show how deeply.", "At a charge of −2, its 12 nearest O (at first 2.86 to 3.18 Å away) move about 0.2 Å outwards. At a charge of −1, with one unpaired electron, its 12 nearest O (at first 2.86 to 3.18 Å away) move about 0.2 Å outwards. At a charge of +2, one O atom nearby moves 1.5 Å, and then has 1 O at 1.48 Å.", "At a charge of 0 it or the atoms near it can rearrange, but the best such structure that was found misses being stable by 0.23 eV where it comes nearest: its 12 nearest O (at first 2.86 to 3.18 Å away) move by up to 0.4 Å outwards and 0.3 Å inwards, and two O have formed a bond of 1.49 Å.", "By these energies the crystal can't form from O₂ at 1000 K and 1 bar (−1.10 eV for O), so the growth that needs the least of that gas is taken, whether or not it is the best.", "The following capture's numbers are only for information, and aren't settled, since its level may in truth be shallow. At a charge of −1 the defect can capture an electron from the conduction-band bottom, which frees 3.29 eV. The atoms then move, by 2.7 amu^½ Å in mass-weighted distance, and give 0.34 eV to phonons, so the emission peaks at 2.95 eV. Of that relaxation, 0.24 eV is the correction for the cell's size, mostly for the ions' polarisation beyond it. The motion and its forces are only those within the cell. By the forces that set off that motion, the phonons' mean energy is 41 meV, and so the Huang–Rhys factor is 8.2. That makes the band 0.28 eV wide at half its height in the cold, and 0.34 eV at 300 K. The two states' parabolas cross 6.4 eV up, which is the classical barrier to capture without light. Any error in HSE06's gap passes into these energies.", "These further numbers aren't settled. By r²SCAN's own states, at +2, +1, 0, −1 and −2, (0/−1) lies 0.07 eV inside the valence band, and (+2/−1) lies 0.15 eV above the valence-band top.", "The energy at a charge of +2 turns on whether one of its orbitals shifts with a band edge from r²SCAN to HSE06, so neither that nor its levels are settled. Whether a charge more positive than 0 is stable isn't known, since that turns on an energy that this method can't give.", "These numbers aren't settled, and are only for information. With the Fermi level at the valence-band top, the formation energy came out at 2.75 eV at a charge of +2, 3.25 eV at +1 and 3.04 eV or less at 0. A bound isn't a run's energy, but that of the next charge with a weakly bound carrier added.", "With the Fermi level less than 2.26 eV below the conduction-band bottom its energy is below zero, so it would form until it had pushed the Fermi level back.", "The depth of the level (−1/−2) is nearly all the valence-band top's move to HSE06's and the size correction, so it may in truth be shallow. Only the nearest neighbours are listed, so longer bonds may be left out. In such a compound of V, HSE06's gap may be too wide as well as too narrow, and the levels' depths err with it. The edges' error also passes into the formation energies of charged states, and of those with a shallow or localised carrier."], "on_the_method": {"known_error": "This sort of defect wasn't checked systematically, but donors' levels deeper than 0.1 eV were 0.4 eV from measured ones on average, and anion vacancies' 0.6 eV; formation energies were 0.5 eV off for Schottky and Frenkel pairs, nearly all in halides, and a like calculation of neutral oxygen vacancies was 0.8 eV off."}}, "run_times": {"this_property": ["Our DFT code, r²SCAN single point (14 atoms, 4×4×4 k-mesh): 8 s on 4 vCPUs (AMD EPYC).", "Our DFT code, HSE06 single point with band energies (14 atoms, 24 k-points, bands at 2 k-points): 29 s on 16 vCPUs (AMD EPYC).", "Our DFT code, r²SCAN single point with band energies (14 atoms, 108 k-points, bands at 4 k-points): 10 s on 4 vCPUs (AMD EPYC).", "Our DFT code, r²SCAN DFPT Γ-point phonons, permittivity and Born charges with their ground state (14 atoms, 4×4×4 k-mesh, further k-points of its own for the field's response): 22 s on 16 vCPUs (AMD EPYC).", "Our DFT code, r²SCAN DFPT Γ-point phonons with their ground state (14 atoms, 192 k-points): 46 s on 16 vCPUs (AMD EPYC).", "pydefect, finite-size charge corrections, 36 runs: 2 to 10 s each on 4 vCPUs, summing to 2.0 min.", "Its runs, timed or not, include those on the perfect crystal, and any on an element, but not those behind its hull of competing phases."]}}